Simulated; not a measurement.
{"formula": "SrBiMnSbO6", "space_group": "Pc", "property": "relaxed structure and formation energy", "method": {"name": "r²SCAN+U (U = 1.7 eV on Mn)", "program": "dft", "known_error": "On oxides and halides with a U in our tests, it missed measured formation enthalpies by 0.03 eV per atom and volumes by 1% on average. Its competing phases and elements may have used one too. Put on one zero, their energies agreed within 0.13 meV per atom in nine of ten, but about one magnetic run in fifty ended in another state."}, "notes": ["A learned potential took the relaxation's first steps, and DFT finished it. No distortion of lower symmetry was looked for, except any that an order of spins or orbitals brings, so the crystal may be unstable against one.", "The values with spin–orbit coupling rest on a further run, with no atom moved and the spins started along c. All the others leave it out. In our tests on four compounds of Pb, formation energies lay 0.12 eV per atom below measured enthalpies on average without the coupling, and 0.03 below with it.", "The hull is built from a list of measured and predicted phases of these elements, in the same method. Most of those were relaxed by a learned potential and then loosely by DFT, which in a few left the potential's cell as it was.", "The energies of the metals with a U, and of O₂, F₂ and Cl₂, each have a shift that is fitted to measured formation enthalpies.", "A label such as O1 counts that element's sites, in the structure's order.", "Our list of phases has no other structure of this formula, so none was compared.", "Its gap is called direct or indirect in the zone of the magnetic cell, which is twice as large as the crystal's primitive cell and folds its bands.", "In our tests on oxides, the gap in r²SCAN with a U missed measured ones by 0.5 eV on average, and was about as often too wide as too narrow.", "With spin–orbit coupling a gap in r²SCAN+U is usually too narrow, so it needn't be nearer the real one than the gap without.", "r²SCAN+U can choose the wrong magnetic order, or give one to a crystal that really has none."], "caution": "Some of these results are doubtful; see the notes after them.", "structure": {"cell": {"a": 5.585, "b": 5.885, "c": 9.855, "beta": 124.45}, "sites": [["Sr", "2a", 0, 0.2069, 0], ["Bi", "2a", 0.4613, 0.3145, 0.4733], ["Mn", "2a", 0.2394, 0.2383, 0.7476], ["Sb", "2a", 0.7422, 0.2444, 0.2555], ["O", "2a", 0.0011, 0.4873, 0.8103], ["O", "2a", 0.0785, 0.0601, 0.2973], ["O", "2a", 0.4236, 0.43, 0.241], ["O", "2a", 0.5119, 0.0336, 0.7103], ["O", "2a", 0.5696, 0.2939, 0.0176], ["O", "2a", 0.8862, 0.2189, 0.4946]], "relaxed_in": "r²SCAN+U (U = 1.7 eV on Mn)", "before_relaxation": {"source": "a calculated one from the Alexandria database", "space_group": "Pc", "cell": {"a": 5.647, "b": 5.942, "c": 9.949, "beta": 124.41}, "sites": [["Sr", "2a", 0, 0.2066, 0], ["Bi", "2a", 0.4594, 0.3121, 0.4741], ["Mn", "2a", 0.2392, 0.2412, 0.7477], ["Sb", "2a", 0.7413, 0.2434, 0.2547], ["O", "2a", 0.0034, 0.488, 0.8127], ["O", "2a", 0.0808, 0.0583, 0.2986], ["O", "2a", 0.4202, 0.4288, 0.2377], ["O", "2a", 0.5113, 0.0385, 0.7057], ["O", "2a", 0.5738, 0.2952, 0.017], ["O", "2a", 0.8816, 0.2139, 0.4937]]}}, "values": {"formation_energy_eV_per_atom": -2.083, "energy_above_hull_meV_per_atom": 1, "band_gap_eV": 2.94, "gap_is_direct": false, "least_direct_gap_eV": 2.97, "density_g_per_cm3": 7.08, "volume_Å3_per_atom": 13.35, "magnetic_order": "antiferromagnetic", "kind_of_order_is_decided_in_this_method": true, "net_moment_μB_per_formula_unit": 0.0, "formation_energy_with_spin_orbit_eV_per_atom": -2.031, "band_gap_with_spin_orbit_eV": 2.47, "dimensions_of_bonding": 3, "is_polar": true, "nearest_neighbours_Å": {"Sb–O": 1.97, "Mn–O": 2.13, "Bi–O": 2.28, "Sr–O": 2.5}, "neighbours": {"Sr": "9 O at 2.50 to 3.13 Å [2 more O at 3.43 to 3.48 Å]", "Bi": "6 O (5 at 2.28 to 2.42 and 1 at 2.74 Å) [2 more O at 3.13 to 3.15 Å]", "Mn": "6 O at 2.13 to 2.29 Å [MnO₆ octahedron, angles 78 to 99°]", "Sb": "6 O at 1.97 to 2.02 Å [SbO₆ octahedron, angles 83 to 95°]", "O1, O3 and O6": "1 Sb at 2.00 to 2.02 Å, 1 Mn at 2.13 to 2.29 Å, 1 Bi at 2.28 to 2.42 Å and 1 Sr at 2.50 to 2.58 Å", "O2": "1 Sb at 2.00 Å, 1 Mn at 2.15 Å, 1 Bi at 2.37 Å and 2 Sr at 2.76 and 2.84 Å", "O4": "1 Sb at 1.97 Å, 1 Mn at 2.13 Å (Sb–O–Mn 150°), 1 Bi at 2.74 Å and 2 Sr at 2.79 and 2.80 Å", "O5": "1 Sb at 1.99 Å, 1 Mn at 2.24 Å, 1 Bi at 2.36 Å and 2 Sr at 2.56 and 3.13 Å"}, "shortest_distances_of_other_pairs_Å": {"Bi–Mn": 3.21, "Sr–Mn": 3.3, "Sr–Sb": 3.32, "Bi–Sb": 3.32, "Sr–Bi": 3.9, "Mn–Sb": 3.96}, "lowest_mixture_of_other_formulas": [{"formula": "Sr2Sb2O7", "space_group": "Imma", "share_of_atoms": 0.55, "formation_energy_eV_per_atom": -2.429, "structure_is_from": "the Materials Project"}, {"formula": "Mn3O4", "space_group": "I4_1/amd", "share_of_atoms": 0.233, "formation_energy_eV_per_atom": -2.061}, {"formula": "Bi2O3", "space_group": "P2_1/c", "share_of_atoms": 0.194, "formation_energy_eV_per_atom": -1.373, "structure_is_from": "the Materials Project"}, {"formula": "Bi", "share_of_atoms": 0.022}], "energy_above_that_mixture_meV_per_atom": 1}, "notes_on_the_results": {"notes": ["Through its 9 O, Sr shares faces with 2 Mn and 2 Sb, edges with 3 Bi, 1 Mn and 1 Sb, and corners with 6 Sr, 3 Bi, 1 Mn and 1 Sb. Through its 6 O, Bi shares a face with 1 Mn, edges with 3 Sr and 2 Sb, and corners with 3 Sr, 3 Mn and 2 Sb. Through its 6 O, Mn shares faces with 2 Sr and 1 Bi, an edge with 1 Sr, and corners with 1 Sr, 3 Bi and 6 Sb. Through its 6 O, Sb shares faces with 2 Sr, edges with 1 Sr and 2 Bi, and corners with 1 Sr, 2 Bi and 6 Mn.", "The formation energy is relative to fcc Sr (ferromagnetic in r²SCAN, unlike the real metal; the moments lower that metal by about 8 meV per Sr atom), rhombohedral Bi, Mn's fitted energy, rhombohedral Sb and O₂'s fitted energy.", "Occupations of the d shells' natural orbitals, out of 1 for each spin, with U = 1.7 eV on Mn: Mn, majority 1.00 × 3, 0.98 × 2 and minority 0.09 × 2, 0.03 × 3.", "Its band edges weren't searched for again with spin–orbit coupling, so its gap with that may be too wide."]}, "run_times": {"relaxation_and_ground_state": ["The learned potential PET-OMat, first guess at the structure, which DFT may not use (20 atoms): 14 s on 4 vCPUs (AMD EPYC).", "r²SCAN+U single point, 4 runs (20 atoms, spin-polarised): from 26 s (32 k-points, light settings) to 37 s (36 k-points) on 4 vCPUs (AMD EPYC), summing to 2.0 min.", "r²SCAN+U single point, 15 runs (spin-polarised): from 11 s (20 atoms, 36 k-points, light settings) to 1.9 min (40 atoms, 96 k-points) on 16 vCPUs, summing to 7.9 min.", "r²SCAN+U relaxation (20 atoms, 36 k-points, spin-polarised, 6 steps): 24 s on 16 vCPUs (AMD EPYC).", "r²SCAN+U single point with band energies, 3 runs (40 atoms, spin-polarised): from 42 s (18 k-points, bands at 11 k-points) to 2.2 min (96 k-points, bands at 49 k-points) on 16 vCPUs (AMD EPYC), summing to 4.3 min.", "r²SCAN+U+SOC single point with band energies (40 atoms, 18 k-points, bands at 11 k-points): 6.5 min on 16 vCPUs (AMD EPYC).", "Together these used 5.2 vCPU-hours."]}}